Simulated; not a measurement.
{"material": "amorphous Ga₂O₃ on SiGe₃", "family": "amorphous insulators on silicon, germanium and other cubic channels", "design": {"channel": "SiGe3", "host": "Ga", "guest": null, "share": 0.3, "nitrogen": 0}, "what": "band alignment of amorphous Ga₂O₃ and SiGe₃(001), as the mean of 10 stacks", "method": "A stack is periodic, with two abrupt interfaces on SiGe₃(001), and has no native oxide, interlayer, hydrogen or fixed charge. The insulator has just enough extra anions to take the electrons of the faces' cut bonds. The channel is an unstrained, ordered cell of eight atoms, and not a random alloy. The insulator was melted and quenched between the faces by the learned potential PET-MAD, with every mass set to 25 u, under restraints that keep the channel whole, its back bonds free of anions, the anions apart and the film unpolarised. Then r²SCAN relaxed it for up to about eight steps at one k-point, with the channel's inner planes held, and lined up the two sides by the potentials at their atoms. The insulator's edges are medians over 6 cells of the glass alone, which PET-MAD quenched and r²SCAN relaxed. They are from PBE0 with 1/ε∞ of exact exchange, in one snapshot of PET-MAD's zero-point and 300 K vibrations. The channel's edges are HSE06's at r²SCAN's lattice, with the valence edge raised as spin–orbit coupling raises r²SCAN's. The code is our DFT code, but for the channel's lattice and spin–orbit shift and the glass's ε∞, which are VASP's. The optical permittivity is from r²SCAN in VASP.", "check_against_measurements": {"summary": "This method failed its check, against internal photoemission from one group on 12 channels and photoemission from seven groups on silicon. Between channels, a change in the insulator's conduction edge over the channel's valence edge was 0.68 eV off (root mean square), where 0.5 was allowed and predicting no change gives 0.70. A change of insulator was 0.69 eV off for electrons, against 0.64, and 0.87 for holes, against 0.92. Without silica, both were about twice as far off as predicting no change. Against internal photoemission, the conduction edges of insulators other than silica lay 0.5 eV too low on silicon, on average, and 0.5 eV too high on germanium. Barriers for holes were 0.7 eV too high on average, and Al₂O₃'s and HfO₂'s on silicon 0.9 to 2.3 eV too high. Nine of the alloy channels weren't compared, SiGe among them. The channel's gap, which the barrier for electrons subtracts, is unchecked, as are the density, the permittivity and the bonds.", "properties": {}}, "caveats": ["The potential feels no long-range field, and it sets where the ions near the interface end up, and so the interface's dipole. Melting eight pairs again in r²SCAN moved their mean barriers by up to 0.7 eV, and the standard errors leave that out.", "A stack has a gap if r²SCAN gives it over 0.3 eV at its one k-point. The others are averaged in, and the mean is unsound if they are the majority.", "By our own rule, a cell is partly crystallised if its cations' strongest Bragg peak is over half a perfect crystal's. Glassy ones have 0.15 to 0.4 of it, and some lie between.", "The hybrid's gaps of these glasses can miss those of real films by about 2 eV either way. Silica's is 9.9 eV against a measured 8.9 (Afanas'ev and Stesmans, 2000)."], "percent_of_stacks_with_a_gap": 50.0, "channel_gap_ev": 0.817, "values": {"electron_barrier_ev": -0.103, "hole_barrier_ev": 3.971, "insulator_gap_ev": 4.686, "density_g_cm3": 4.987, "optical_permittivity": 3.396}, "standard_errors_of_sampling": {"electron_barrier_ev": 0.13, "hole_barrier_ev": 0.117, "insulator_gap_ev": 0.081, "density_g_cm3": 0.094, "optical_permittivity": 0.054}, "standard_deviation_between_stacks_ev": 0.364, "with_the_glass_edges_from": {"r2scan": {"electron_barrier_ev": -0.861, "hole_barrier_ev": 2.616}, "hse06": {"electron_barrier_ev": -0.51, "hole_barrier_ev": 3.42}, "dielectric_dependent_pbe0_at_rest": {"electron_barrier_ev": -0.031, "hole_barrier_ev": 4.124}}, "partly_crystallised_but_counted_with_the_rest": {"stacks": "0 of 10", "cells_of_the_glass": "0 of 6"}, "definitions": "The barrier for holes is the channel's valence edge less the insulator's, and that for electrons is the insulator's conduction edge less the channel's. By our own rule, the glass's valence edge passes over one filled level for every 20 anions, which in oxides usually puts it 0.2 to 0.7 eV under the highest, and with nitrogen can put it further. Its conduction edge passes over up to as many empty levels that are spread over fewer than ten atoms.", "run_times": ["r²SCAN and HSE06 on the channel's crystal in our DFT code (8 atoms): 227 s on 16 vCPUs (AMD EPYC).", "melt, quench and vibrations of the glass with PET-MAD, 6 runs (125 atoms): 2,142 to 2,286 s each on 4 vCPUs (AMD EPYC).", "r²SCAN relaxation of the glass in our DFT code, 6 runs (125 atoms): 135 to 645 s each on 16 vCPUs (AMD EPYC, Intel Xeon).", "levels of the glass in our DFT code, once with HSE06 and twice with dielectric-dependent PBE0, 6 runs (125 atoms): 434 to 827 s each on 16 vCPUs (AMD EPYC).", "melt and quench of the insulator on the channel with PET-MAD, 10 runs (249 atoms): 678 to 1,497 s each on 16 vCPUs (AMD EPYC, Intel Xeon).", "r²SCAN relaxation of the stack in our DFT code, 10 runs (249 atoms): 292 to 657 s each on 16 vCPUs (AMD EPYC, Intel Xeon)."]}